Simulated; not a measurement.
{"formula": "Sc2FePd", "space_group": "P4/mmm", "property": "electric field gradients and quadrupole couplings", "method": {"name": "r²SCAN", "program": "our DFT code", "known_error": "In our tests on 74 crystals, none a known magnet or with a U, 83 quadrupole couplings lay typically 10% from the measured ones, but small ones can be far off, and in four salts with nearly degenerate d orbitals Fe's Mössbauer splittings were mostly 1.6 to 3 times too large."}, "notes": ["The gradients are for atoms at rest. Vzz is the tensor's principal value of largest size. A coupling is the size of eQVzz/h, for the isotope's tabulated quadrupole moment Q (Stone, IAEA, INDC(NDS)-0833, 2021).", "The gradient at Pd is what is left of large parts that cancel. In our repeats of gradients over 0.3 × 10²¹ V/m² that passed our other checks, our DFT code's and VASP's sizes differed by over a quarter at 3 of 36 sites of Pd and 12 of 55 of Pt.", "The gradients are those of the magnetic state, whose order, uneven filling of the orbitals or slight distortion can give a site a gradient or an asymmetry that the structure's symmetry forbids. Where it makes a site's atoms differ, the largest is given. An NQR line leaves out the hyperfine field of that order, which would split it.", "The remaining notes are on the crystal's structure and ground state.", "r²SCAN puts the magnetic metals Cr, Fe and Co too low in energy beside many of their compounds, so one that has been made can seem unstable, most of all where that element is among its competing phases.", "r²SCAN can give a metal moments that are too large, or that the real one lacks, and can choose the wrong order."], "caution": "Some of these results are doubtful; see the notes after them.", "values": {"sites": {"Sc": {"Vzz_1e21_V_per_m2": 0.32, "asymmetry": 0.0, "Vzz_axis": "along c", "isotope": "45Sc", "quadrupole_coupling_size_MHz": 1.71, "highest_NQR_line_MHz": 0.366}, "Fe": {"Vzz_1e21_V_per_m2": 0.41, "asymmetry": 0.0}, "Pd": {"Vzz_1e21_V_per_m2": -5.33, "asymmetry": 0.0, "isotope": "105Pd", "quadrupole_coupling_size_MHz": 85.0, "highest_NQR_line_MHz": 25.5}}}, "structure": {"cell": {"a": 3.227, "c": 6.557}, "sites": [["Sc", "2g", 0, 0, 0.2399], ["Fe", "1c", 0.5, 0.5, 0], ["Pd", "1d", 0.5, 0.5, 0.5]], "relaxed_in": "r²SCAN", "starting_structure": "a calculated one from the Alexandria database"}, "ground_state": {"method": "r²SCAN", "program": "our DFT code", "energy_above_hull_meV_per_atom": 100, "magnetic_order": "ferromagnetic"}, "notes_on_the_results": {"notes": ["At Sc, a coarser mesh of k-points changes the gradient by 6%.", "At Fe and Pd, a coarser mesh of k-points may change the gradient by up to a quarter, or by 0.04 × 10²¹ V/m² where it is small."]}, "run_times": {"this_property": ["Our DFT code, r²SCAN single point with electric field gradients, 2 runs (4 atoms, spin-polarised): 46 s (5,776 k-points) and 83 s (14,872 k-points) on 16 vCPUs (AMD EPYC)."]}}